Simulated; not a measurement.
{"formula": "Sc2CO", "space_group": "C2/c", "property": "relaxed structure and formation energy", "method": {"name": "r²SCAN", "program": "dft", "known_error": "On compounds other than oxides and halides in our tests, it missed measured formation enthalpies by 0.06 eV per atom and volumes by 1.6% on average. Its competing phases and elements may have used any of our builds. Put on one zero, their energies agreed within 0.13 meV per atom in nine of ten, but about one magnetic run in fifty ended in another state."}, "notes": ["A learned potential took the relaxation's first steps, and DFT finished it. No distortion of lower symmetry was looked for, except any that an order of spins or orbitals brings, so the crystal may be unstable against one.", "The hull is built from a list of measured and predicted phases of these elements, in the same method. Most of those were relaxed by a learned potential and then loosely by DFT, which in a few left the potential's cell as it was.", "In our tests the cohesive energies of 22 transition metals missed by 0.4 eV per atom on average, and a compound carries its elements' errors in proportion.", "A label such as Sc1 counts that element's sites, in the structure's order.", "The formation energy is relative to hcp Sc (ferromagnetic in r²SCAN, unlike the real metal; the moments lower that metal by about 40 meV per Sc atom), graphite and O₂ molecules."], "caution": "Some of these results are doubtful; see the notes after them.", "structure": {"cell": {"a": 6.452, "b": 12.893, "c": 5.606, "beta": 125.05}, "sites": [["Sc", "8f", 0.24, 0.0627, 0.2402], ["Sc", "8f", 0.2448, 0.1877, 0.74], ["C", "4e", 0, 0.1889, 0.25], ["C", "4e", 0, 0.9361, 0.25], ["O", "4e", 0, 0.4391, 0.25], ["O", "4e", 0, 0.686, 0.25]], "relaxed_in": "r²SCAN", "before_relaxation": {"source": "a calculated one from the Alexandria database", "space_group": "C2/c", "cell": {"a": 6.482, "b": 12.941, "c": 5.628, "beta": 125.02}, "sites": [["Sc", "8f", 0.24, 0.0627, 0.2404], ["Sc", "8f", 0.2451, 0.1877, 0.7404], ["C", "4e", 0, 0.1888, 0.25], ["C", "4e", 0, 0.9361, 0.25], ["O", "4e", 0, 0.439, 0.25], ["O", "4e", 0, 0.6861, 0.25]]}}, "values": {"formation_energy_eV_per_atom": -2.135, "energy_above_hull_meV_per_atom": 11, "cohesive_energy_eV_per_atom": 6.76, "band_gap_eV": 0.0, "states_at_fermi_level_per_eV_per_atom": 0.03, "unenhanced_sommerfeld_coefficient_mJ_per_K2_per_mol_of_atoms": 0.06, "density_g_per_cm3": 4.1, "volume_Å3_per_atom": 11.93, "magnetic_order": "none", "dimensions_of_bonding": 3, "is_polar": false, "nearest_neighbours_Å": {"Sc–C": 2.25, "Sc–O": 2.29}, "neighbours": {"Sc1": "3 C (1 at 2.25 and 2 at 2.27 Å) and 3 O (2 at 2.29 and 1 at 2.34 Å) [ScC₃O₃ octahedron]", "Sc2": "3 C (1 at 2.25 and 2 at 2.27 Å) and 3 O (1 at 2.29, 1 at 2.30 and 1 at 2.34 Å) [ScC₃O₃ octahedron]", "C1": "6 Sc (2 at 2.25 and 4 at 2.27 Å)", "C2": "6 Sc (2 at 2.25 and 4 at 2.27 Å)", "O1": "6 Sc (2 at 2.29, 2 at 2.30 and 2 at 2.34 Å)", "O2": "6 Sc (4 at 2.29 and 2 at 2.34 Å)"}, "shortest_distances_of_other_pairs_Å": {"Sc–Sc": 3.14}, "lowest_mixture_of_other_formulas": [{"formula": "Sc3CO2", "space_group": "Immm", "share_of_atoms": 0.75, "formation_energy_eV_per_atom": -2.558, "structure_is_from": "Alexandria"}, {"formula": "Sc15C19", "space_group": "P4/mnc", "share_of_atoms": 0.137, "formation_energy_eV_per_atom": -0.563, "structure_is_from": "the Materials Project"}, {"formula": "Sc4C3", "space_group": "I-43d", "share_of_atoms": 0.113, "formation_energy_eV_per_atom": -0.641, "structure_is_from": "the Materials Project"}], "energy_above_that_mixture_meV_per_atom": -67}, "notes_on_the_results": {"notes": ["The states at the Fermi level are averaged over about 0.1 eV. Its bands overlap so little that this average may be what gives it most of them, so they and the Sommerfeld coefficient are only rough.", "Through its 3 C and 3 O, each Sc shares edges with 12 Sc, and corners with 6 Sc (Sc–C/O–Sc 177 to 179°).", "The crystal lies 11 meV per atom above another structure of this formula, one from our own calculations in space group I4_1/amd. That structure has a formation energy of −2.146 eV per atom and 11.9 Å³ per atom, and is listed with 8 atoms in its primitive cell. On its own mesh of k-points, that structure's gap is zero in r²SCAN.", "No lower state came from starting with parallel spins.", "It has no gap, as the valence and conduction bands overlap, by at least 0.14 eV.", "Its bands, in r²SCAN, touch or overlap only slightly, and that functional can close a real gap."]}, "run_times": {"relaxation_and_ground_state": ["The learned potential PET-MAD, first guess at the structure, which DFT may not use (16 atoms): 10 s on 4 vCPUs (AMD EPYC).", "r²SCAN single point, 2 runs (16 atoms): 14 s (48 k-points, spin-polarised) and 17 s (189 k-points, light settings) on 4 vCPUs (AMD EPYC).", "r²SCAN single point, 3 runs (16 atoms): from 10 s (189 k-points, spin-polarised, light settings) to 15 s (480 k-points) on 16 vCPUs (AMD EPYC), summing to 36 s.", "r²SCAN relaxation (16 atoms, 192 k-points, 6 steps): 23 s on 16 vCPUs (AMD EPYC).", "r²SCAN single point with band energies, 4 runs (16 atoms, 245 k-points): from 10 s (bands at 54 k-points) to 58 s (bands at 1,117 k-points) on 16 vCPUs (AMD EPYC), summing to 98 s.", "Together these used 45 vCPU-minutes."]}}